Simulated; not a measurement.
{"series": "Crystals in Pm-3m with 3 Ir and 1 X in the primitive cell: Hall coefficients", "what_changes": "the element X, and at times its site or the structure's type", "about": "These values are gathered from the members' own records, and the series may have further members that aren't given here. A pair of members is compared in the methods that have both. The methods disagree on it if two put it in opposite orders, each by more than any stated margin, and it's otherwise too close to tell if one is within that margin. Signs are counted likewise. A percentage is null where the mean size is within the margin. Agreement between methods doesn't show that they're right.", "quantities": [{"quantity": "the mean weak-field Hall coefficient at 295 K, for equal mean free paths, in 1e-10 m³/C", "methods_and_checks": ["Plane-wave PAW DFT, on perfect crystals at zero pressure, some of which may really be disordered, or stable only at another pressure or temperature. The main method is r²SCAN. Every method takes the main one's 0 K lattice. The transport is semiclassical, and the scattering isn't calculated: all states are assumed to have equal paths. The mean is a third of the Hall tensor's trace, and is negative for electrons. Our Hall coefficients missed their lab check, which was fixed beforehand for equal paths. In 15 nonmagnetic compounds at room temperature, two of them silicides and none an aluminide, the main method's differed from the measured ones by a median 59%, with one sign wrong, and 5 of 14 elements' signs were wrong too. For equal times the compounds' differed by 57%, with no sign wrong. With the phonons' own scattering they differed by 39%, with no sign wrong, in the 14 that gave a value. Most of the measurements are of films or were read off figures, and three doubtful ones were left out. Other studies of three of our worst misses, which we looked for only afterwards, differ from those used by up to tenfold and lie nearer to ours, so these figures may overstate our errors up to twofold."], "members": [{"member": "ScIr3 (Pm-3m)", "note": "In HSE06 the program warned of a possible lower state, with a gap or unpaired spins, though true metals can get that warning too. None was searched for.", "r²SCAN": 0.497, "PBEsol": 0.462, "LAK": 0.539, "HSE06": 0.472, "r²SCAN with spin–orbit coupling": 0.538}, {"member": "TiIr3 (Pm-3m)", "note": "In HSE06 the program warned of a possible lower state, with a gap or unpaired spins, though true metals can get that warning too. None was searched for.", "r²SCAN": 1.78, "PBEsol": 1.59, "LAK": 1.85, "HSE06": 2.04, "r²SCAN with spin–orbit coupling": 1.48}, {"member": "VIr3 (Pm-3m)", "note": "In HSE06 the program warned of a possible lower state, with a gap or unpaired spins, though true metals can get that warning too. None was searched for. In r²SCAN its bands' parts of the mean Hall coefficient for equal paths nearly cancel, so unequal scattering could change even its sign.", "r²SCAN": 0.309, "PBEsol": 0.526, "LAK": 0.189, "HSE06": -0.391, "r²SCAN with spin–orbit coupling": 0.23}, {"member": "ZrIr3 (Pm-3m)", "note": "In HSE06 the program warned of a possible lower state, with a gap or unpaired spins, though true metals can get that warning too. None was searched for.", "r²SCAN": 1.65, "PBEsol": 1.64, "LAK": 1.77, "HSE06": 2.32, "r²SCAN with spin–orbit coupling": 1.65}, {"member": "NbIr3 (Pm-3m)", "note": "In r²SCAN its bands' parts of the mean Hall coefficient for equal paths nearly cancel, so unequal scattering could change even its sign.", "r²SCAN": 0.733, "PBEsol": 1.03, "LAK": 0.444, "HSE06": 0.55, "r²SCAN with spin–orbit coupling": 0.686}, {"member": "HfIr3 (Pm-3m)", "note": "In HSE06 the program warned of a possible lower state, with a gap or unpaired spins, though true metals can get that warning too. None was searched for.", "r²SCAN": 1.77, "PBEsol": 1.68, "LAK": 1.89, "HSE06": 2.31, "r²SCAN with spin–orbit coupling": 1.69}, {"member": "TaIr3 (Pm-3m)", "note": "In r²SCAN its bands' parts of the mean Hall coefficient for equal paths nearly cancel, so unequal scattering could change even its sign.", "r²SCAN": 0.339, "PBEsol": 0.782, "LAK": 0.337, "HSE06": 0.424, "r²SCAN with spin–orbit coupling": 0.654}], "agreement": {"margin": 0.05, "all methods": {"on_each_member's_sign": {"agree": 6, "disagree": 1}, "on_each_pair's_order": {"agree": 13, "disagree": 4, "too_close_to_tell": 4}}, "PBEsol against r²SCAN": {"on_each_member's_sign": {"agree": 7, "disagree": 0}, "on_each_pair's_order": {"agree": 15, "disagree": 2, "too_close_to_tell": 4}, "mean_difference": 0.0903, "mean_absolute_difference_as_percent_of_the_mean_size": 18.1, "mean_absolute_difference_in_changes_between_members_as_percent_of_their_mean_size": 34.7}, "LAK against r²SCAN": {"on_each_member's_sign": {"agree": 7, "disagree": 0}, "on_each_pair's_order": {"agree": 18, "disagree": 1, "too_close_to_tell": 2}, "mean_difference": -0.00843, "mean_absolute_difference_as_percent_of_the_mean_size": 10.8, "mean_absolute_difference_in_changes_between_members_as_percent_of_their_mean_size": 21.1}, "HSE06 against r²SCAN": {"on_each_member's_sign": {"agree": 6, "disagree": 1}, "on_each_pair's_order": {"agree": 16, "disagree": 1, "too_close_to_tell": 4}, "mean_difference": 0.0924, "mean_absolute_difference_as_percent_of_the_mean_size": 34.8, "mean_absolute_difference_in_changes_between_members_as_percent_of_their_mean_size": 69.3}, "r²SCAN with spin–orbit coupling against r²SCAN": {"on_each_member's_sign": {"agree": 7, "disagree": 0}, "on_each_pair's_order": {"agree": 15, "disagree": 2, "too_close_to_tell": 4}, "mean_difference": -0.0214, "mean_absolute_difference_as_percent_of_the_mean_size": 12.2, "mean_absolute_difference_in_changes_between_members_as_percent_of_their_mean_size": 25.7}}}, {"quantity": "the mean weak-field Hall coefficient at 295 K, for equal relaxation times, in 1e-10 m³/C", "methods_and_checks": ["Plane-wave PAW DFT, on perfect crystals at zero pressure, some of which may really be disordered, or stable only at another pressure or temperature. The main method is r²SCAN. Every method takes the main one's 0 K lattice. The transport is semiclassical, and the scattering isn't calculated: all states are assumed to have equal times. The mean is a third of the Hall tensor's trace, and is negative for electrons. Our Hall coefficients missed their lab check, which was fixed beforehand for equal paths. In 15 nonmagnetic compounds at room temperature, two of them silicides and none an aluminide, the main method's differed from the measured ones by a median 59%, with one sign wrong, and 5 of 14 elements' signs were wrong too. For equal times the compounds' differed by 57%, with no sign wrong. With the phonons' own scattering they differed by 39%, with no sign wrong, in the 14 that gave a value. Most of the measurements are of films or were read off figures, and three doubtful ones were left out. Other studies of three of our worst misses, which we looked for only afterwards, differ from those used by up to tenfold and lie nearer to ours, so these figures may overstate our errors up to twofold."], "members": [{"member": "ScIr3 (Pm-3m)", "note": "In HSE06 the program warned of a possible lower state, with a gap or unpaired spins, though true metals can get that warning too. None was searched for.", "r²SCAN": 1.2, "PBEsol": 1.28, "LAK": 1.25, "HSE06": 1.49, "r²SCAN with spin–orbit coupling": 1.13}, {"member": "TiIr3 (Pm-3m)", "note": "In HSE06 the program warned of a possible lower state, with a gap or unpaired spins, though true metals can get that warning too. None was searched for.", "r²SCAN": 1.99, "PBEsol": 1.93, "LAK": 1.99, "HSE06": 2.59, "r²SCAN with spin–orbit coupling": 1.61}, {"member": "VIr3 (Pm-3m)", "note": "In HSE06 the program warned of a possible lower state, with a gap or unpaired spins, though true metals can get that warning too. None was searched for. In r²SCAN its bands' parts of the mean Hall coefficient for equal paths nearly cancel, so unequal scattering could change even its sign.", "r²SCAN": 3.2, "PBEsol": 3.19, "LAK": 3.34, "HSE06": 3.0, "r²SCAN with spin–orbit coupling": 3.25}, {"member": "ZrIr3 (Pm-3m)", "note": "In HSE06 the program warned of a possible lower state, with a gap or unpaired spins, though true metals can get that warning too. None was searched for.", "r²SCAN": 2.27, "PBEsol": 2.02, "LAK": 2.47, "HSE06": 3.17, "r²SCAN with spin–orbit coupling": 2.32}, {"member": "NbIr3 (Pm-3m)", "note": "In r²SCAN its bands' parts of the mean Hall coefficient for equal paths nearly cancel, so unequal scattering could change even its sign.", "r²SCAN": 3.28, "PBEsol": 3.0, "LAK": 3.4, "HSE06": 3.76, "r²SCAN with spin–orbit coupling": 3.28}, {"member": "HfIr3 (Pm-3m)", "note": "In HSE06 the program warned of a possible lower state, with a gap or unpaired spins, though true metals can get that warning too. None was searched for.", "r²SCAN": 2.12, "PBEsol": 2.08, "LAK": 2.21, "HSE06": 3.11, "r²SCAN with spin–orbit coupling": 2.27}, {"member": "TaIr3 (Pm-3m)", "note": "In r²SCAN its bands' parts of the mean Hall coefficient for equal paths nearly cancel, so unequal scattering could change even its sign.", "r²SCAN": 3.05, "PBEsol": 2.63, "LAK": 3.39, "HSE06": 3.83, "r²SCAN with spin–orbit coupling": 3.04}], "agreement": {"margin": 0.05, "all methods": {"on_each_member's_sign": {"agree": 7, "disagree": 0}, "on_each_pair's_order": {"agree": 15, "disagree": 6}}, "PBEsol against r²SCAN": {"on_each_member's_sign": {"agree": 7, "disagree": 0}, "on_each_pair's_order": {"agree": 19, "disagree": 2}, "mean_difference": -0.14, "mean_absolute_difference_as_percent_of_the_mean_size": 6.7, "mean_absolute_difference_in_changes_between_members_as_percent_of_their_mean_size": 23.5}, "LAK against r²SCAN": {"on_each_member's_sign": {"agree": 7, "disagree": 0}, "on_each_pair's_order": {"agree": 19, "disagree": 0, "too_close_to_tell": 2}, "mean_difference": 0.134, "mean_absolute_difference_as_percent_of_the_mean_size": 5.5, "mean_absolute_difference_in_changes_between_members_as_percent_of_their_mean_size": 14.3}, "HSE06 against r²SCAN": {"on_each_member's_sign": {"agree": 7, "disagree": 0}, "on_each_pair's_order": {"agree": 17, "disagree": 4}, "mean_difference": 0.549, "mean_absolute_difference_as_percent_of_the_mean_size": 24.8, "mean_absolute_difference_in_changes_between_members_as_percent_of_their_mean_size": 53.1}, "r²SCAN with spin–orbit coupling against r²SCAN": {"on_each_member's_sign": {"agree": 7, "disagree": 0}, "on_each_pair's_order": {"agree": 19, "disagree": 0, "too_close_to_tell": 2}, "mean_difference": -0.03, "mean_absolute_difference_as_percent_of_the_mean_size": 4.1, "mean_absolute_difference_in_changes_between_members_as_percent_of_their_mean_size": 19.7}}}, {"quantity": "the mean weak-field Hall coefficient at 295 K, for the phonons' own scattering, in 1e-10 m³/C", "methods_and_checks": ["Plane-wave PAW DFT, on perfect crystals at zero pressure, some of which may really be disordered, or stable only at another pressure or temperature. The main method is r²SCAN. The linearised Boltzmann equation was solved at 295 K, at each functional's own 0 K lattice and without spin–orbit coupling, with harmonic phonons and their couplings from density-functional perturbation theory. It leaves out thermal expansion, anharmonicity, defects and all other scattering. The mean is a third of the Hall tensor's trace, and is negative for electrons. Our Hall coefficients missed their lab check, which was fixed beforehand for equal paths. In 15 nonmagnetic compounds at room temperature, two of them silicides and none an aluminide, the main method's differed from the measured ones by a median 59%, with one sign wrong, and 5 of 14 elements' signs were wrong too. For equal times the compounds' differed by 57%, with no sign wrong. With the phonons' own scattering they differed by 39%, with no sign wrong, in the 14 that gave a value. Most of the measurements are of films or were read off figures, and three doubtful ones were left out. Other studies of three of our worst misses, which we looked for only afterwards, differ from those used by up to tenfold and lie nearer to ours, so these figures may overstate our errors up to twofold."], "members": [{"member": "ScIr3 (Pm-3m)", "note": "In HSE06 the program warned of a possible lower state, with a gap or unpaired spins, though true metals can get that warning too. None was searched for.", "r²SCAN": 1.46, "PBEsol": 1.38, "RPBE": 1.47}, {"member": "TiIr3 (Pm-3m)", "note": "In HSE06 the program warned of a possible lower state, with a gap or unpaired spins, though true metals can get that warning too. None was searched for.", "r²SCAN": 3.21, "PBEsol": 2.98, "RPBE": 3.25}, {"member": "VIr3 (Pm-3m)", "note": "In HSE06 the program warned of a possible lower state, with a gap or unpaired spins, though true metals can get that warning too. None was searched for.", "r²SCAN": 3.32, "PBEsol": 2.97, "RPBE": 3.28}, {"member": "ZrIr3 (Pm-3m)", "note": "In HSE06 the program warned of a possible lower state, with a gap or unpaired spins, though true metals can get that warning too. None was searched for.", "r²SCAN": 3.76, "PBEsol": 3.62, "RPBE": 3.83}, {"member": "NbIr3 (Pm-3m)", "r²SCAN": 5.98, "PBEsol": 5.46, "RPBE": 5.87}, {"member": "HfIr3 (Pm-3m)", "note": "In HSE06 the program warned of a possible lower state, with a gap or unpaired spins, though true metals can get that warning too. None was searched for.", "r²SCAN": 3.86, "PBEsol": 3.73, "RPBE": 3.92}, {"member": "TaIr3 (Pm-3m)", "r²SCAN": 5.11, "PBEsol": 4.22, "RPBE": 4.61}], "agreement": {"margin": 0.05, "all methods": {"on_each_member's_sign": {"agree": 7, "disagree": 0}, "on_each_pair's_order": {"agree": 20, "disagree": 0, "too_close_to_tell": 1}}, "PBEsol against r²SCAN": {"on_each_member's_sign": {"agree": 7, "disagree": 0}, "on_each_pair's_order": {"agree": 20, "disagree": 0, "too_close_to_tell": 1}, "mean_difference": -0.334, "mean_absolute_difference_as_percent_of_the_mean_size": 8.8, "mean_absolute_difference_in_changes_between_members_as_percent_of_their_mean_size": 19.1}, "RPBE against r²SCAN": {"on_each_member's_sign": {"agree": 7, "disagree": 0}, "on_each_pair's_order": {"agree": 20, "disagree": 0, "too_close_to_tell": 1}, "mean_difference": -0.0671, "mean_absolute_difference_as_percent_of_the_mean_size": 3.1, "mean_absolute_difference_in_changes_between_members_as_percent_of_their_mean_size": 11.9}}}, {"quantity": "the transverse magnetoresistance at 295 K, in 10 T and for a path of 10 nm, in %", "methods_and_checks": ["Plane-wave PAW DFT, on perfect crystals at zero pressure, some of which may really be disordered, or stable only at another pressure or temperature. The main method is r²SCAN. Every method takes the main one's 0 K lattice. The transport is semiclassical, and the scattering isn't calculated: all states are assumed to have equal paths. It's a mean over three axes at right angles, and has no lab check."], "members": [{"member": "ScIr3 (Pm-3m)", "note": "In HSE06 the program warned of a possible lower state, with a gap or unpaired spins, though true metals can get that warning too. None was searched for.", "r²SCAN": 1.2, "PBEsol": 1.1, "LAK": 1.3, "HSE06": 0.78, "r²SCAN with spin–orbit coupling": 0.68}, {"member": "TiIr3 (Pm-3m)", "note": "In HSE06 the program warned of a possible lower state, with a gap or unpaired spins, though true metals can get that warning too. None was searched for.", "r²SCAN": 1.1, "PBEsol": 1.1, "LAK": 1.2, "HSE06": 0.76, "r²SCAN with spin–orbit coupling": 0.63}, {"member": "VIr3 (Pm-3m)", "note": "In HSE06 the program warned of a possible lower state, with a gap or unpaired spins, though true metals can get that warning too. None was searched for.", "r²SCAN": 0.57, "PBEsol": 0.69, "LAK": 0.57, "HSE06": 0.51, "r²SCAN with spin–orbit coupling": 0.61}, {"member": "ZrIr3 (Pm-3m)", "note": "In HSE06 the program warned of a possible lower state, with a gap or unpaired spins, though true metals can get that warning too. None was searched for.", "r²SCAN": 0.7, "PBEsol": 0.8, "LAK": 0.76, "HSE06": 0.47, "r²SCAN with spin–orbit coupling": 0.54}, {"member": "NbIr3 (Pm-3m)", "r²SCAN": 0.41, "PBEsol": 0.51, "LAK": 0.37, "HSE06": 0.4, "r²SCAN with spin–orbit coupling": 0.38}, {"member": "HfIr3 (Pm-3m)", "note": "In HSE06 the program warned of a possible lower state, with a gap or unpaired spins, though true metals can get that warning too. None was searched for.", "r²SCAN": 0.87, "PBEsol": 0.94, "LAK": 0.94, "HSE06": 0.51, "r²SCAN with spin–orbit coupling": 0.62}, {"member": "TaIr3 (Pm-3m)", "r²SCAN": 0.29, "PBEsol": 0.43, "LAK": 0.28, "HSE06": 0.32, "r²SCAN with spin–orbit coupling": 0.36}], "agreement": {"margin": 0.01, "all methods": {"on_each_member's_sign": {"agree": 7, "disagree": 0}, "on_each_pair's_order": {"agree": 17, "disagree": 1, "too_close_to_tell": 3}}, "PBEsol against r²SCAN": {"on_each_member's_sign": {"agree": 7, "disagree": 0}, "on_each_pair's_order": {"agree": 20, "disagree": 0, "too_close_to_tell": 1}, "mean_difference": 0.0614, "mean_absolute_difference_as_percent_of_the_mean_size": 12.3, "mean_absolute_difference_in_changes_between_members_as_percent_of_their_mean_size": 22.4}, "LAK against r²SCAN": {"on_each_member's_sign": {"agree": 7, "disagree": 0}, "on_each_pair's_order": {"agree": 21, "disagree": 0}, "mean_difference": 0.04, "mean_absolute_difference_as_percent_of_the_mean_size": 7.4, "mean_absolute_difference_in_changes_between_members_as_percent_of_their_mean_size": 16.1}, "HSE06 against r²SCAN": {"on_each_member's_sign": {"agree": 7, "disagree": 0}, "on_each_pair's_order": {"agree": 19, "disagree": 1, "too_close_to_tell": 1}, "mean_difference": -0.199, "mean_absolute_difference_as_percent_of_the_mean_size": 28.2, "mean_absolute_difference_in_changes_between_members_as_percent_of_their_mean_size": 52.8}, "r²SCAN with spin–orbit coupling against r²SCAN": {"on_each_member's_sign": {"agree": 7, "disagree": 0}, "on_each_pair's_order": {"agree": 18, "disagree": 1, "too_close_to_tell": 2}, "mean_difference": -0.189, "mean_absolute_difference_as_percent_of_the_mean_size": 30.0, "mean_absolute_difference_in_changes_between_members_as_percent_of_their_mean_size": 68.3}}}]}